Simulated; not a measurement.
{"formula": "Sc5Ni2In4", "space_group": "Pbam", "property": "relaxed structure and formation energy", "method": {"name": "r²SCAN", "program": "dft", "known_error": "On alloys and other crystals with few anions or none in our tests, it missed measured formation enthalpies by 0.05 eV per atom and volumes by 1.5% on average. Its competing phases and elements may have used any of our builds. Put on one zero, their energies agreed within 0.13 meV per atom in nine of ten, but about one magnetic run in fifty ended in another state."}, "notes": ["A learned potential took the relaxation's first steps, and DFT finished it. No distortion of lower symmetry was looked for, except any that an order of spins or orbitals brings, so the crystal may be unstable against one.", "The hull is built from a list of measured and predicted phases of these elements, in the same method. Most of those were relaxed by a learned potential and then loosely by DFT, which in a few left the potential's cell as it was.", "In our tests the cohesive energies of 22 transition metals missed by 0.4 eV per atom on average, and a compound carries its elements' errors in proportion.", "The states at the Fermi level are averaged over about 0.1 eV.", "A label such as Sc1 counts that element's sites, in the structure's order.", "The formation energy is relative to hcp Sc (ferromagnetic in r²SCAN, unlike the real metal; the moments lower that metal by about 40 meV per Sc atom), ferromagnetic fcc Ni and tetragonal In.", "Our list of phases has no other structure of this formula, so none was compared."], "caution": "Some of these results are doubtful; see the notes after them.", "values": {"formation_energy_eV_per_atom": -0.594, "energy_above_hull_meV_per_atom": 0, "cohesive_energy_eV_per_atom": 4.14, "band_gap_eV": 0.0, "states_at_fermi_level_per_eV_per_atom": 0.48, "unenhanced_sommerfeld_coefficient_mJ_per_K2_per_mol_of_atoms": 1.12, "density_g_per_cm3": 6.13, "volume_Å3_per_atom": 19.75, "magnetic_order": "antiferromagnetic", "kind_of_order_is_decided_in_this_method": false, "net_moment_μB_per_formula_unit": 0.0, "dimensions_of_bonding": 3, "is_polar": false, "nearest_neighbours_Å": {"Sc–Ni": 2.57, "Ni–In": 2.75, "Sc–In": 2.99}, "neighbours": {"Sc1": "8 In (4 at 3.04 and 4 at 3.15 Å) and 4 Sc (2 at 3.22 and 2 at 3.35 Å) [cuboctahedron]", "Sc2": "2 Ni at 2.57 Å (81° apart), 6 In (2 at 2.99, 2 at 3.07 and 2 at 3.20 Å) and 6 Sc at 3.22 to 3.62 Å", "Sc3": "4 Ni (2 at 2.74 and 2 at 2.77 Å), 6 In (2 at 3.05, 2 at 3.13 and 2 at 3.19 Å) and 3 Sc (2 at 3.35 and 1 at 3.44 Å)", "Ni": "6 Sc (2 at 2.57, 2 at 2.74 and 2 at 2.77 Å) and 3 In (1 at 2.75, 1 at 2.83 and 1 at 3.04 Å)", "In1": "2 Ni at 2.75 and 3.04 Å, 8 Sc at 3.05 to 3.19 Å and 3 In (1 at 3.14 and 2 at 3.35 Å)", "In2": "1 Ni at 2.83 Å, 8 Sc at 2.99 to 3.20 Å and 3 In (1 at 3.14 and 2 at 3.35 Å)"}, "shortest_distances_of_other_pairs_Å": {"Ni–Ni": 3.35}, "lowest_mixture_of_other_formulas": [{"formula": "Sc11Ni4In9", "space_group": "Cmmm", "share_of_atoms": 0.97, "formation_energy_eV_per_atom": -0.589, "structure_is_by_analogy": true}, {"formula": "ScNi2", "space_group": "Fd-3m", "share_of_atoms": 0.03, "formation_energy_eV_per_atom": -0.488, "structure_is_from": "the Materials Project"}], "energy_above_that_mixture_meV_per_atom": -8}, "structure": {"cell": {"a": 7.557, "b": 17.161, "c": 3.35}, "sites": [["Sc", "2a", 0, 0, 0], ["Sc", "4g", 0.123, 0.4128, 0], ["Sc", "4g", 0.2469, 0.721, 0], ["Ni", "4h", 0.0387, 0.3052, 0.5], ["In", "4h", 0.0709, 0.8478, 0.5], ["In", "4h", 0.2015, 0.568, 0.5]], "relaxed_in": "r²SCAN", "before_relaxation": {"source": "a calculated one from the Open Quantum Materials Database", "space_group": "Pbam", "cell": {"a": 7.592, "b": 17.22, "c": 3.364}, "sites": [["Sc", "2a", 0, 0, 0], ["Sc", "4g", 0.1231, 0.4135, 0], ["Sc", "4g", 0.248, 0.7209, 0], ["Ni", "4h", 0.0378, 0.3052, 0.5], ["In", "4h", 0.0724, 0.8482, 0.5], ["In", "4h", 0.2019, 0.5678, 0.5]]}}, "notes_on_the_results": {"notes": ["The relaxed crystal is itself among the listed phases, one from the Materials Project, and the Materials Project or the COD lists a sample in its space group.", "The magnetic order is undecided, since the lowest states are too close to rank with confidence. DFT often gives a metal weak moments that the real one lacks, so this one's may not be real."]}, "run_times": {"relaxation_and_ground_state": ["The learned potential PET-OMat, first guess at the structure, which DFT may not use (22 atoms): 14 s on 4 vCPUs (AMD EPYC).", "r²SCAN single point, 2 runs (22 atoms): 16 s (72 k-points, light settings) and 68 s (20 k-points, spin-polarised) on 4 vCPUs.", "r²SCAN single point, 17 runs (spin-polarised): from 11 s (22 atoms, 80 k-points, light settings) to 3.2 min (88 atoms, 18 k-points, light settings) on 16 vCPUs, summing to 22 min.", "r²SCAN relaxation (22 atoms, 96 k-points, spin-polarised, 5 steps): 40 s on 16 vCPUs (AMD EPYC).", "r²SCAN single point with band energies (44 atoms, 110 k-points, bands at 87 k-points, spin-polarised): 9.0 min on 16 vCPUs (Intel Xeon).", "Together these used 8.5 vCPU-hours."]}}